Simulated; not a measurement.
{"formula": "Mg3(BO3)F3", "space_group": "P6_3/m", "property": "relaxed structure and formation energy", "method": {"name": "r²SCAN", "program": "dft", "known_error": "On oxides and halides in our tests, it missed measured formation enthalpies by 0.07 eV per atom and volumes by 1% on average. Its competing phases and elements may have used any of our builds. Put on one zero, their energies agreed within 0.13 meV per atom in nine of ten, but about one magnetic run in fifty ended in another state."}, "notes": ["A learned potential took the relaxation's first steps, and DFT finished it. No distortion of lower symmetry was looked for, except any that an order of spins or orbitals brings, so the crystal may be unstable against one.", "The hull is built from a list of measured and predicted phases of these elements, in the same method. Most of those were relaxed by a learned potential and then loosely by DFT, which in a few left the potential's cell as it was.", "Our list of phases has no other structure of this formula, so none was compared.", "The gap in r²SCAN is typically 20 to 30% too narrow, by our tests."], "values": {"formation_energy_eV_per_atom": -3.343, "energy_above_hull_meV_per_atom": 0, "cohesive_energy_eV_per_atom": 5.59, "band_gap_eV": 6.42, "gap_is_direct": false, "least_direct_gap_eV": 6.44, "density_g_per_cm3": 3.02, "volume_Å3_per_atom": 10.37, "magnetic_order": "none", "dimensions_of_bonding": 3, "is_polar": false, "nearest_neighbours_Å": {"B–O": 1.38, "Mg–F": 1.95}, "neighbours": {"Mg": "3 F (1 at 1.95 and 2 at 1.99 Å) and 3 O (1 at 2.09 and 2 at 2.10 Å) [MgF₃O₃ octahedron, angles 82 to 102°]", "B": "3 O at 1.38 Å", "O": "1 B at 1.38 Å and 3 Mg (1 at 2.09 and 2 at 2.10 Å)", "F": "3 Mg (1 at 1.95 and 2 at 1.99 Å)"}, "shortest_distances_of_other_pairs_Å": {"Mg–Mg": 3.06}, "lowest_mixture_of_other_formulas": [{"formula": "Mg2(BO3)F", "space_group": "Pnma", "share_of_atoms": 0.7, "formation_energy_eV_per_atom": -3.102, "structure_is_from": "the Materials Project"}, {"formula": "MgF2", "space_group": "P4_2/mnm", "share_of_atoms": 0.3, "formation_energy_eV_per_atom": -3.835, "structure_is_from": "the Materials Project"}], "energy_above_that_mixture_meV_per_atom": -21}, "measured": ["Measured: density 2.96 g/cm³ (nocerine).", "Measured: volume 10.41 Å³/atom (diffraction)."], "structure": {"cell": {"a": 8.806, "c": 3.088}, "sites": [["Mg", "6h", 0.367, 0.0299, 0.25], ["B", "2c", "1/3", "2/3", 0.25], ["O", "6h", 0.1545, 0.6042, 0.25], ["F", "6h", 0.3, 0.2101, 0.25]], "relaxed_in": "r²SCAN", "before_relaxation": {"source": "a calculated one from the Materials Project", "space_group": "P6_3/m", "cell": {"a": 8.794, "c": 3.089}, "sites": [["Mg", "6h", 0.3671, 0.0305, 0.25], ["B", "2c", "1/3", "2/3", 0.25], ["O", "6h", 0.1541, 0.6039, 0.25], ["F", "6h", 0.3, 0.2104, 0.25]]}}, "notes_on_the_results": {"notes": ["Through its 3 O and 3 F, Mg shares edges with 4 Mg, and corners with 4 Mg (Mg–F–Mg 124°) and 3 B. Through its 3 O, B shares corners with 9 Mg.", "The formation energy is relative to hcp Mg, α-rhombohedral B, O₂ molecules and F₂ molecules.", "The relaxed crystal is itself among the listed phases, one from the Materials Project, and the Materials Project or the COD lists a sample in its space group.", "No moments survive from a start with parallel spins.", "The band gap is indirect, from a point near k = (0, 0, 0.26) to Γ. The least direct gap lies at Γ. Here k is in the reciprocal axes of the conventional cell."]}, "run_times": {"relaxation_and_ground_state": ["r²SCAN single point, 2 runs (20 atoms): 15 s (300 k-points) and 16 s (72 k-points, spin-polarised) on 4 vCPUs (AMD EPYC).", "r²SCAN relaxation (20 atoms, 72 k-points, 5 steps): 9 s on 16 vCPUs (Intel Xeon).", "r²SCAN single point with band energies (20 atoms, 72 k-points, bands at 68 k-points): 7 s on 16 vCPUs (AMD EPYC).", "r²SCAN single point with band energies (20 atoms, 72 k-points, bands at 9 k-points): 11 s on 4 vCPUs (AMD EPYC).", "Together these used 7.1 vCPU-minutes."]}}